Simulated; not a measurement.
{"subject": "A step of wet etching: the Si–B bond of SiH₂(OH)–BH₃⁻, attacked in water by HO₂⁻, as an oxidant, with 3 further water molecules", "context": "The cluster is a free molecule that stands for one site of boron-doped silicon, with no lattice to hold it. The etchant is met in the SC-1 clean. Clusters and etchants are crossed systematically, so this needn't be a workable etch, and one step's rate isn't a film's etch rate.", "cluster_smiles": "O[SiH2:1][BH3-:2]", "etchant_smiles": "[O-:3][OH:4]", "numbered_atoms": "1 is the centre, 2 leaves it, and 3 or an atom like it attacks, and parts from 4. Protons on N, O, S and halogens are free to move, so the names are of the starting forms.", "total_charge": -2, "method": {"search": "A learned potential (OrbMol-v2), with a correction for the solvent that we fitted to DFT, searched at random for the complexes, intermediates and saddles, with protons passing directly or by way of the other molecules. It kept only paths on which the named etchant breaks the named bond, though a water may bind the centre too, and which leave the cluster's other bonds whole. So an attack by another of the molecules, on another bond or on a capping group may be faster. Most of that search ran on a quicker network that we taught to copy the potential, which then refined the lowest. All structures are closed shells, so no path by way of radicals, or of the solid's own electrons and holes, was searched.", "structures_and_vibrations": "B3LYP-D4 in PySCF, in a C-PCM continuum of water with SMD's radii (but at least 2 Å for metals), then converged the lowest candidates, followed each saddle downhill to both its ends by relaxations in short steps, and gave the vibrations, by differences of its forces. Its basis is def2-SVP on H to F, and def2-TZVP on heavier atoms without the main groups' f functions, with diffuse functions on N, chalcogens and halogens. Every structure, vibration and energy here is from DFT or beyond. ", "energies": "Final energies are single points by PySCF, in the def2-TZVPD basis with density fitting, in SMD's continuum of water at 25 °C, with SMD18's radii for Br and I and at least 2 Å for each metal. Elements past Kr have def2's scalar-relativistic core potentials, and there is no other relativity, no spin–orbit coupling and no counterpoise correction. The second continuum is C-PCM, with 1.2 times the van der Waals radii (1.32 Å for H, and at least 2.4 Å for metals) and no surface tensions. The values in a vacuum are on the same structures. There most ions with two or more negative charges don't bind their last electrons, which only the basis holds in. CCSD(T) is a composite estimate of its basis limit in a vacuum, with ωB97M-V's solvation energy added: Hartree–Fock in quadruple zeta, MP2's correlation extrapolated from triple and quadruple zeta (both by PySCF), and Psi4's DLPNO-CCSD(T) less its local MP2 in triple zeta, with its normal cut-offs, but for a tight one on pairs and looser ones on triples. The bases are jun-cc-pV(n+d)Z for H, B to F and Al to Cl, cc-pwCVnZ for the d block, and aug-cc-pwCVnZ less its highest diffuse shell for the heavier p block, with core potentials from Cu on. The d block's outer cores and the heavier p block's d shells are correlated, and other cores are frozen. On 14 small reactions of ours, the local approximation was 0.014 eV (0.6% of their mean size) from canonical CCSD(T) on average, and at most 0.04 eV (3%), and bound every complex a little too weakly.", "charges_and_bond_orders": "Charges, Wiberg's bond orders (both in intrinsic atomic orbitals) and frontier levels are ωB97M-V's in SMD. Atoms are numbered by their lines in that point's own structure, and angles are in degrees.", "free_energies": "A free energy adds to each method's energy the zero-point and thermal terms of a rigid rotor and harmonic oscillator, with Grimme's free-rotor entropy for soft modes, at 1 mol/L. Each state is the lowest arrangement that was found for it, with no symmetry number or entropy of conformers, so values are for one bond. Changes of conformer and of hydrogen bonds, the moves of protons away from an intermediate's centre or within the reactants' and products' complexes, and a metal's uptake of water are all taken to be fast.", "barriers_and_rates": "The barrier is the largest rise in free energy along the path, from the separate reactants, their complex, or any intermediate that is reached before that rise's top. B3LYP-D4, with estimated thermal terms, judges which minima off the path are so reached. But where such a minimum seemed deep enough to raise the barrier, and its way in lay within about 30 kJ/mol of that top, ωB97M-V at 25 °C settles it for all methods. Every method's barrier is along the path that is lowest by ωB97M-V, which needn't be its own lowest. Rates are Eyring's, with no tunnelling or recrossing. The continuum is that of pure water at 25 °C at every temperature, which is a rough stand-in for a hot or concentrated bath, and its own entropy is counted in the energy. Bringing molecules together costs a gas's entropy here, so a barrier from the separate reactants probably grows too fast with temperature, by roughly 15 kJ/mol in 100 K, and these rates give no reliable activation energy."}, "known_errors": "These calculations missed their check against measurements, in every method. On 31 measured rates of molecules in water, ωB97M-V's barriers are 13 kJ/mol (17%) off on average, which is over a hundredfold in rate. It orders 49 of 53 clearly different pairs of molecules' rates rightly, but its differences are about as far off as the measured ones are large. Against 19 etch rates of Si, Ge and their compounds, each taken as one site's barrier, it's 27 kJ/mol (30%) off, and orders only 16 of 21 clear pairs rightly, so it doesn't predict selectivities. Its 22 activation energies are 30 kJ/mol (51%) too low on average. No molecule tested an oxidation, fluoride's attack on Si, or any bond of Si or Ge but Si–O, and nothing tested HfO₂, ZrO₂, a low-k film or any III–V compound but AlN. In our oxidations by peroxides, ωB97M-V is on average 14 kJ/mol (about 12% of the barrier) above CCSD(T) at 100 highest saddles whose O–O is over 1.7 Å, by up to 49, but on average level with it at 292 shorter ones. So a barrier with a long O–O is probably too high, and its choice between two mechanisms with unlike O–O lengths is unreliable. The products' complex is the lowest oxidised form that was found, which may lie further steps beyond the last saddle. In our own tests, three new searches in place of the one, with an earlier and less thorough way of following them up, moved 102 barriers by 4 kJ/mol (6%) on average, 13 of them by over 10, and by at most 26. Converging and vibrating the structures again in a triple-zeta basis on every atom moved 21 smaller cases' barriers by 1.2 kJ/mol (1.4%) on average, and by at most 4. The forces leave out the grid's response. Adding it, on a finer grid, moved 34 structures' free energies by 0.3 kJ/mol on average (0.4% of a typical barrier), and by at most 3.", "separate_reactants": {"about": "The zero of every level is the cluster alone at 1 mol/L, and the etchant together with its waters at 1 mol/L, each in the continuum. The etchant's waters are arranged as in a further search, for forms with fewer hydrogen bonds, whose softer vibrations lower the free energy. ", "cluster": {"centre": "Si2", "centre's_charge": 0.96, "centre's_neighbours": [{"atoms": "Si2–B1", "group": "BH₃, which leaves", "length_ang": 1.992, "bond_order": 1.02, "charge": -0.78}, {"atoms": "Si2–O3", "group": "OH", "length_ang": 1.71, "bond_order": 0.7, "charge": -0.94, "hydrogen_bonds_accepted": 0, "angle_from_the_leaving_atom": 115}, {"atoms": "Si2–H7", "group": "H", "length_ang": 1.504, "bond_order": 0.9, "charge": -0.21, "angle_from_the_leaving_atom": 117}, {"atoms": "Si2–H8", "group": "H", "length_ang": 1.509, "bond_order": 0.88, "charge": -0.23, "angle_from_the_leaving_atom": 115}], "highest_filled_eV": -8.628, "lowest_empty_eV": 1.025}, "etchant_with_its_waters": {"molecules": "HO₂⁻ + 3 H₂O", "highest_filled_eV": -8.871, "imaginary_modes_counted_as_real_per_cm": ["54i"]}}, "mechanism": "oxidation in one step", "lowest_path_found": [{"point": "the reactants' complex", "molecules": "BSiH₆O⁻ + HO₂⁻ + 3 H₂O", "free_energy_at_25_C_kJ_per_mol": {"ωB97M-V": 31.5, "PBE0-D3(BJ)": 27.4, "r²SCAN-D4": 23.3, "LC-ωPBE-D3(BJ)": 36.0, "CCSD(T)": 31.8, "ωB97M-V in C-PCM": 29.6}, "energy_without_thermal_terms_by_ωB97M-V_kJ_per_mol": -41.7, "centre": "Si2", "centre's_charge": 0.94, "centre's_neighbours": [{"atoms": "Si2–B3", "group": "BH₃, which leaves", "length_ang": 1.999, "bond_order": 1.02, "charge": -0.76}, {"atoms": "Si2–O1", "group": "OH", "length_ang": 1.692, "bond_order": 0.72, "charge": -0.93, "hydrogen_bonds_accepted": 1, "angle_from_the_leaving_atom": 116}, {"atoms": "Si2–H10", "group": "H", "length_ang": 1.506, "bond_order": 0.9, "charge": -0.21, "angle_from_the_leaving_atom": 115}, {"atoms": "Si2–H11", "group": "H", "length_ang": 1.511, "bond_order": 0.88, "charge": -0.23, "angle_from_the_leaving_atom": 114}]}, {"point": "saddle 1", "what": "Between the two ends of its descents, Si2–O4 forms, B3–O4 forms, Si2–B3 breaks, O4–O5 breaks and H9 moves from O1 to O5.", "unstable_mode_per_cm": "544i", "that_mode_mostly_changes": ["O4–O5", "B3–O4", "Si2–O4"], "free_energy_at_25_C_kJ_per_mol": {"ωB97M-V": 101.2, "PBE0-D3(BJ)": 93.3, "r²SCAN-D4": 57.7, "LC-ωPBE-D3(BJ)": 126.0, "CCSD(T)": 90.4, "ωB97M-V in C-PCM": 100.0}, "energy_without_thermal_terms_by_ωB97M-V_kJ_per_mol": 31.8, "centre": "Si2", "centre's_charge": 1.01, "centre's_neighbours": [{"atoms": "Si2–B3", "group": "BH₃, which leaves", "length_ang": 2.09, "bond_order": 0.83, "charge": -0.75}, {"atoms": "Si2–O1", "group": "OH", "length_ang": 1.743, "bond_order": 0.63, "charge": -0.91, "hydrogen_bonds_accepted": 1, "angle_from_the_leaving_atom": 131}, {"atoms": "Si2–O4", "group": "O(O)", "length_ang": 1.836, "bond_order": 0.45, "charge": -0.53, "hydrogen_bonds_accepted": 2, "angle_from_the_leaving_atom": 81}, {"atoms": "Si2–H10", "group": "H", "length_ang": 1.56, "bond_order": 0.76, "charge": -0.31, "angle_from_the_leaving_atom": 93}, {"atoms": "Si2–H11", "group": "H", "length_ang": 1.513, "bond_order": 0.85, "charge": -0.25, "angle_from_the_leaving_atom": 119}], "other_changing_bonds": [{"atoms": "B3–O4", "length_ang": 2.556, "bond_order": 0.12}, {"atoms": "O4–O5", "length_ang": 1.662, "bond_order": 0.79}]}, {"point": "the products' complex", "molecules": "BSiH₅O₂²⁻ + 4 H₂O", "free_energy_at_25_C_kJ_per_mol": {"ωB97M-V": -457.3, "PBE0-D3(BJ)": -440.7, "r²SCAN-D4": -454.9, "LC-ωPBE-D3(BJ)": -444.9, "CCSD(T)": -467.4, "ωB97M-V in C-PCM": -461.0}, "energy_without_thermal_terms_by_ωB97M-V_kJ_per_mol": -537.0, "centre": "Si2", "centre's_charge": 1.34, "centre's_neighbours": [{"atoms": "Si2–B3", "group": "BH₃(O), which leaves", "length_ang": 2.79, "bond_order": 0.03, "charge": -0.14}, {"atoms": "Si2–O1", "group": "O", "length_ang": 1.603, "bond_order": 0.96, "charge": -1.08, "hydrogen_bonds_accepted": 2}, {"atoms": "Si2–O4", "group": "O(B)", "length_ang": 1.656, "bond_order": 0.68, "charge": -0.89, "hydrogen_bonds_accepted": 2}, {"atoms": "Si2–H10", "group": "H", "length_ang": 1.5, "bond_order": 0.83, "charge": -0.24}, {"atoms": "Si2–H11", "group": "H", "length_ang": 1.499, "bond_order": 0.83, "charge": -0.25}]}], "barrier": {"at_25_C_kJ_per_mol": {"ωB97M-V": 101.2, "PBE0-D3(BJ)": 93.3, "r²SCAN-D4": 57.7, "LC-ωPBE-D3(BJ)": 126.0, "CCSD(T)": 90.4, "ωB97M-V in C-PCM": 100.0}, "range_over_the_methods_kJ_per_mol": 68.3, "that_range_as_percent_of_ωB97M-V's_barrier": 68, "by_ωB97M-V_it_runs": "from the separate reactants to saddle 1", "its_parts_by_ωB97M-V_kJ_per_mol": {"energy_in_a_vacuum": 275.4, "the_continuum": -243.6, "zero_point_energy": 11.7, "thermal_enthalpy": -4.7, "minus_T_times_entropy": 62.3}, "the_same_rise_by_the_structures'_B3LYP-D4_kJ_per_mol": 98.7}, "rates": [{"celsius": 25, "barrier_by_ωB97M-V_kJ_per_mol": 101.2, "log10_of_the_rate_per_second_with_1_mol_per_L_of_etchant": {"ωB97M-V": -4.9, "PBE0-D3(BJ)": -3.5, "r²SCAN-D4": 2.7, "LC-ωPBE-D3(BJ)": -9.3, "CCSD(T)": -3.0, "ωB97M-V in C-PCM": -4.7}, "log10_of_the_dilute_rate_constant_from_the_separate_reactants_by_ωB97M-V_L_per_mol_s": -4.9}, {"celsius": 80, "barrier_by_ωB97M-V_kJ_per_mol": 112.0, "log10_of_the_rate_per_second_with_1_mol_per_L_of_etchant": {"ωB97M-V": -3.7, "PBE0-D3(BJ)": -2.5, "r²SCAN-D4": 2.7, "LC-ωPBE-D3(BJ)": -7.4, "CCSD(T)": -2.1, "ωB97M-V in C-PCM": -3.5}}], "another_path": {"mechanism": "oxidation in several steps", "points": ["the reactants' complex", {"point": "saddle 2", "what": "Between the two ends of its descents, Si2–O4 forms.", "unstable_mode_per_cm": "61i", "that_mode_mostly_changes": ["Si2–O4"], "free_energy_at_25_C_kJ_per_mol": {"ωB97M-V": 58.2, "PBE0-D3(BJ)": 61.3, "r²SCAN-D4": 56.9, "LC-ωPBE-D3(BJ)": 63.2, "CCSD(T)": 62.2, "ωB97M-V in C-PCM": 61.4}, "energy_without_thermal_terms_by_ωB97M-V_kJ_per_mol": -9.7, "centre": "Si2", "centre's_charge": 0.91, "centre's_neighbours": [{"atoms": "Si2–B3", "group": "BH₃, which leaves", "length_ang": 2.015, "bond_order": 1.01, "charge": -0.77}, {"atoms": "Si2–O1", "group": "OH", "length_ang": 1.78, "bond_order": 0.57, "charge": -0.91, "hydrogen_bonds_accepted": 1, "angle_from_the_leaving_atom": 103}, {"atoms": "Si2–O4", "group": "O(O)", "length_ang": 2.395, "bond_order": 0.19, "charge": -0.55, "hydrogen_bonds_accepted": 2, "angle_from_the_leaving_atom": 90}, {"atoms": "Si2–H10", "group": "H", "length_ang": 1.501, "bond_order": 0.89, "charge": -0.21, "angle_from_the_leaving_atom": 120}, {"atoms": "Si2–H11", "group": "H", "length_ang": 1.495, "bond_order": 0.9, "charge": -0.21, "angle_from_the_leaving_atom": 124}], "other_imaginary_modes_counted_as_real_per_cm": ["9i"]}, {"point": "intermediate 1", "what": "an adduct", "molecules": "BSiH₇O₃²⁻ + 3 H₂O", "free_energy_at_25_C_kJ_per_mol": {"ωB97M-V": 58.1, "PBE0-D3(BJ)": 60.1, "r²SCAN-D4": 55.0, "LC-ωPBE-D3(BJ)": 64.9, "CCSD(T)": 61.5, "ωB97M-V in C-PCM": 56.9}, "energy_without_thermal_terms_by_ωB97M-V_kJ_per_mol": -13.7, "centre": "Si2", "centre's_charge": 0.92, "centre's_neighbours": [{"atoms": "Si2–B3", "group": "BH₃, which leaves", "length_ang": 2.023, "bond_order": 0.99, "charge": -0.77}, {"atoms": "Si2–O1", "group": "OH", "length_ang": 1.849, "bond_order": 0.49, "charge": -0.92, "hydrogen_bonds_accepted": 1, "angle_from_the_leaving_atom": 99}, {"atoms": "Si2–O4", "group": "O(O)", "length_ang": 2.019, "bond_order": 0.36, "charge": -0.56, "hydrogen_bonds_accepted": 1, "angle_from_the_leaving_atom": 95}, {"atoms": "Si2–H10", "group": "H", "length_ang": 1.506, "bond_order": 0.86, "charge": -0.23, "angle_from_the_leaving_atom": 126}, {"atoms": "Si2–H11", "group": "H", "length_ang": 1.509, "bond_order": 0.87, "charge": -0.25, "angle_from_the_leaving_atom": 119}]}, {"point": "saddle 3", "what": "Between the two ends of its descents, B3–O4 forms, Si2–B3 breaks, O4–O5 breaks and H19 moves from O7 to O5.", "unstable_mode_per_cm": "550i", "that_mode_mostly_changes": ["O4–O5", "B3–O4"], "free_energy_at_25_C_kJ_per_mol": {"ωB97M-V": 105.5, "PBE0-D3(BJ)": 96.8, "r²SCAN-D4": 61.2, "LC-ωPBE-D3(BJ)": 132.2, "CCSD(T)": 95.8, "ωB97M-V in C-PCM": 101.9}, "energy_without_thermal_terms_by_ωB97M-V_kJ_per_mol": 30.8, "centre": "Si2", "centre's_charge": 1.02, "centre's_neighbours": [{"atoms": "Si2–B3", "group": "BH₃, which leaves", "length_ang": 2.088, "bond_order": 0.83, "charge": -0.73}, {"atoms": "Si2–O1", "group": "OH", "length_ang": 1.757, "bond_order": 0.6, "charge": -0.89, "hydrogen_bonds_accepted": 1, "angle_from_the_leaving_atom": 129}, {"atoms": "Si2–O4", "group": "O(O)", "length_ang": 1.799, "bond_order": 0.49, "charge": -0.56, "hydrogen_bonds_accepted": 1, "angle_from_the_leaving_atom": 82}, {"atoms": "Si2–H10", "group": "H", "length_ang": 1.572, "bond_order": 0.74, "charge": -0.33, "angle_from_the_leaving_atom": 93}, {"atoms": "Si2–H11", "group": "H", "length_ang": 1.514, "bond_order": 0.85, "charge": -0.26, "angle_from_the_leaving_atom": 121}], "other_changing_bonds": [{"atoms": "B3–O4", "length_ang": 2.557, "bond_order": 0.12}, {"atoms": "O4–O5", "length_ang": 1.666, "bond_order": 0.79}]}, "the products' complex"], "barrier_at_25_C_kJ_per_mol": {"ωB97M-V": 105.5, "PBE0-D3(BJ)": 96.8, "r²SCAN-D4": 61.2, "LC-ωPBE-D3(BJ)": 132.2, "CCSD(T)": 95.8, "ωB97M-V in C-PCM": 101.9}}, "net_reaction": {"about": "That bond's reaction with the neutral reagent, between separate molecules in the continuum with no explicit water, each at 1 mol/L but for water, which is pure. The path's own products may differ from these, as by taking up water. Against eight measured equilibria, ωB97M-V's net reactions are 28 kJ/mol (109%) too favourable for the four in which HF replaces a borate's OH, and 6 (47%) off on average for the rest.", "smiles": "OO + [BH3-][SiH2]O >> O + [BH3-]O[SiH2]O", "free_energy_at_25_C_kJ_per_mol": {"ωB97M-V": -477.3, "PBE0-D3(BJ)": -457.5, "r²SCAN-D4": -468.5, "LC-ωPBE-D3(BJ)": -468.9, "CCSD(T)": -489.1, "ωB97M-V in C-PCM": -475.6}, "energy_without_thermal_terms_by_ωB97M-V_kJ_per_mol": -498.0}, "starts_in_the_search": 7719, "doubts": ["With a charge of -2, the continuum's errors are likely to be much larger than usual."], "series": ["SiH₂(OH) bound to a dopant, in which what changes is the group that leaves", "SiH₂(OH)–BH₃⁻ with each etchant"], "structures_ang": {"the separate cluster": ["B 1.036 -0.661 -0.185", "Si -0.645 0.398 -0.329", "O -1.423 0.702 1.164", "H 1.518 -0.784 -1.320", "H 0.787 -1.776 0.290", "H 1.832 -0.053 0.545", "H -1.763 -0.203 -1.136", "H -0.500 1.759 -0.964", "H -0.841 0.617 1.934"], "the reactants' complex": ["O -0.401 1.234 0.409", "Si 0.257 0.737 1.886", "B 1.831 -0.491 1.786", "O 0.008 -0.417 -1.577", "O -0.061 -1.728 -0.923", "O 2.618 0.096 -1.509", "O -3.108 1.228 -0.125", "O -2.453 -0.193 -2.465", "H -0.227 0.610 -0.372", "H 0.521 2.035 2.601", "H -0.903 0.175 2.675", "H 2.786 0.071 1.233", "H 2.147 -0.775 2.949", "H 1.556 -1.542 1.187", "H 0.535 -1.623 -0.151", "H 1.638 -0.090 -1.604", "H 2.753 0.053 -0.545", "H -3.022 0.720 -0.962", "H -2.171 1.296 0.176", "H -2.809 -1.092 -2.512", "H -1.495 -0.304 -2.157"], "saddle 1": ["O 2.206 -0.162 0.027", "Si 0.967 1.052 -0.130", "B -0.739 1.127 -1.334", "O -0.147 0.003 0.884", "O 0.454 -0.742 2.243", "O -0.886 -2.285 -0.313", "O -2.188 1.292 2.074", "O 1.583 -2.271 -1.695", "H 2.001 -0.708 0.808", "H 1.852 1.790 -1.182", "H 1.137 2.081 0.966", "H -1.836 0.696 -0.972", "H -0.793 2.354 -1.511", "H -0.366 0.551 -2.365", "H 0.559 0.042 2.808", "H -0.650 -1.414 0.116", "H -1.624 -2.073 -0.903", "H -2.690 1.737 1.376", "H -1.448 0.835 1.589", "H 1.919 -1.503 -1.177", "H 0.689 -2.401 -1.310"], "the products' complex": ["O -0.762 -0.819 1.416", "Si -0.634 -1.450 -0.052", "B 0.238 -0.695 -2.593", "O 0.047 -0.381 -1.118", "O -1.881 1.514 1.766", "O 1.413 0.070 2.555", "O -1.099 2.113 -0.872", "O 2.306 0.753 -0.030", "H 0.574 -0.321 2.139", "H -1.968 -1.853 -0.608", "H 0.217 -2.684 -0.049", "H -0.684 -0.192 -3.264", "H 1.324 -0.221 -2.971", "H 0.243 -1.926 -2.788", "H -1.327 1.965 2.419", "H 1.885 -0.687 2.933", "H -1.456 0.599 1.648", "H -1.408 2.047 0.058", "H -0.667 1.237 -1.019", "H 2.119 0.568 0.917", "H 1.519 0.366 -0.486"], "saddle 2": ["O -1.390 0.072 1.993", "Si -0.602 -0.289 0.438", "B 1.350 -0.380 0.929", "O -0.030 -0.477 -1.880", "O 0.883 -1.605 -2.045", "O -2.286 -1.358 -2.857", "O -0.620 2.554 2.798", "O 1.602 1.587 -1.756", "H -1.074 -0.501 2.708", "H -1.345 -1.545 0.087", "H -1.236 0.877 -0.248", "H 1.413 -0.907 2.049", "H 2.080 -1.022 0.158", "H 1.784 0.782 1.006", "H 1.385 -1.556 -1.201", "H -2.747 -1.762 -2.108", "H -1.415 -1.022 -2.465", "H 0.322 2.590 2.572", "H -0.904 1.646 2.511", "H 0.960 0.817 -1.865", "H 1.870 1.496 -0.826"], "intermediate 1": ["O -1.418 -1.558 0.146", "Si -0.796 0.114 -0.340", "B -2.216 0.594 -1.698", "O 0.093 1.927 -0.357", "O 0.419 2.320 -1.726", "O 2.448 1.478 0.711", "O 0.452 -2.726 1.586", "O 2.706 -1.077 1.821", "H -1.684 -2.076 -0.628", "H -0.797 0.474 1.122", "H 0.529 -0.428 -0.820", "H -3.261 0.885 -1.093", "H -2.430 -0.398 -2.415", "H -1.933 1.551 -2.447", "H -0.413 2.056 -2.185", "H 2.571 2.160 1.388", "H 1.542 1.669 0.309", "H -0.285 -2.312 1.035", "H 0.060 -2.869 2.460", "H 1.875 -1.591 1.710", "H 2.539 -0.193 1.421"], "saddle 3": ["O 1.645 1.123 -0.017", "Si 0.962 0.529 -1.523", "B -0.987 0.696 -2.251", "O 0.222 -0.806 -0.572", "O 1.173 -1.567 0.565", "O -0.254 1.809 1.873", "O -0.446 -2.307 2.597", "O -1.870 -0.365 1.084", "H 2.208 1.896 -0.163", "H 1.441 1.837 -2.253", "H 1.969 -0.367 -2.215", "H -1.833 -0.180 -2.059", "H -1.360 1.774 -1.768", "H -0.759 0.816 -3.464", "H 1.667 -0.768 0.827", "H -0.922 1.110 1.698", "H 0.454 1.600 1.218", "H -0.700 -3.227 2.430", "H 0.180 -2.075 1.857", "H -1.624 -1.042 1.746", "H -1.165 -0.486 0.390"]}, "run_times": ["search by a learned potential (OrbMol-v2) plus a model of solvation, 2 runs (12 to 21 atoms): 329 to 1,071 s each on 16 vCPUs (AMD EPYC).", "convergence of saddles, with the descents to their ends, by B3LYP-D4 in C-PCM water, in PySCF, 3 runs (21 atoms): 392 to 505 s each on 8 vCPUs (AMD EPYC).", "relaxation of the lowest candidates by B3LYP-D4 in C-PCM water, in PySCF, 3 runs (21 atoms): 210 to 450 s each on 8 vCPUs (AMD EPYC, Intel Xeon).", "vibrations by B3LYP-D4 in C-PCM water, in PySCF, 6 runs (21 atoms): 235 to 396 s each on 16 vCPUs (AMD EPYC, Intel Xeon).", "search by a learned potential (OrbMol-v2) plus a model of solvation, 4 runs (3 to 10 atoms): 10 to 190 s each on 4 vCPUs (AMD EPYC, Intel Xeon).", "relaxation of the lowest candidates by B3LYP-D4 in C-PCM water, in PySCF, 5 runs (3 to 12 atoms): 17 to 139 s each on 4 vCPUs (AMD EPYC).", "vibrations by B3LYP-D4 in C-PCM water, in PySCF, 5 runs (3 to 12 atoms): 7 to 170 s each on 4 vCPUs (AMD EPYC).", "def2-TZVPD single points in PySCF, in four functionals in SMD water, and in ωB97M-V also in C-PCM and a vacuum, 11 runs (3 to 21 atoms): 18 to 435 s each on 4 vCPUs (AMD EPYC, Intel Xeon)."]}